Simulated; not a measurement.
{"formula": "Li2HP3O9", "space_group": "P1", "property": "relaxed structure and formation energy", "method": {"name": "r²SCAN", "program": "dft", "known_error": "On oxides and halides in our tests, it missed measured formation enthalpies by 0.07 eV per atom and volumes by 1% on average. Its competing phases and elements may have used any of our builds. Put on one zero, their energies agreed within 0.13 meV per atom in nine of ten, but about one magnetic run in fifty ended in another state."}, "notes": ["A learned potential took the relaxation's first steps, and DFT finished it. No distortion of lower symmetry was looked for, except any that an order of spins or orbitals brings, so the crystal may be unstable against one.", "The hull is built from a list of measured and predicted phases of these elements, in the same method. Most of those were relaxed by a learned potential and then loosely by DFT, which in a few left the potential's cell as it was.", "A label such as Li1 counts that element's sites, in the structure's order.", "The formation energy is relative to bcc Li, H₂ molecules, black P (measured enthalpies usually start from red P or else from white P, which lies higher) and O₂ molecules.", "Our list of phases has no other structure of this formula, so none was compared.", "The gap in r²SCAN is typically 20 to 30% too narrow, by our tests."], "values": {"formation_energy_eV_per_atom": -2.264, "energy_above_hull_meV_per_atom": 5, "cohesive_energy_eV_per_atom": 5.01, "band_gap_eV": 6.63, "gap_is_direct": false, "least_direct_gap_eV": 6.66, "density_g_per_cm3": 2.71, "volume_Å3_per_atom": 10.28, "magnetic_order": "none", "dimensions_of_bonding": 3, "is_polar": true, "nearest_neighbours_Å": {"H–O": 1.04, "P–O": 1.48, "Li–O": 2.05}, "neighbours": {"Li1 and Li2": "6 O at 2.09 to 2.33 Å [LiO₆ octahedron, uneven bonds, angles 81 to 103°]", "Li3": "6 O at 2.10 to 2.59 Å [LiO₆ octahedron, uneven bonds, angles 76 to 107°]", "Li4": "6 O (5 at 2.05 to 2.23 and 1 at 2.64 Å) [LiO₆ octahedron, uneven bonds, angles 74 to 106°]", "H1": "1 O at 1.04 Å, facing 1 O at 1.46 Å (O–H···O 176°)", "H2": "2 O at 1.06 and 1.41 Å (177° apart)", "P1, P2, P3, P4, P5 and P6": "4 O at 1.48 to 1.63 Å", "O1 and O17": "1 P at 1.48 to 1.49 Å and 3 Li at 2.10 to 2.33 Å", "O2, O4, O8, O11, O15 and O18": "2 P at 1.56 to 1.63 Å (129 to 137° apart)", "O3 and O9": "1 H at 1.41 to 1.46 Å, 1 P at 1.49 to 1.50 Å and 1 Li at 2.09 to 2.13 Å", "O5, O6, O13 and O14": "1 P at 1.48 Å and 2 Li at 2.05 to 2.18 Å", "O7 and O12": "1 P at 1.48 Å and 3 Li (2 at 2.07 to 2.19 and 1 at 2.59 to 2.64 Å)", "O10 and O16": "1 H at 1.04 to 1.06 Å, 1 P at 1.54 Å and 1 Li at 2.16 to 2.17 Å"}, "shortest_distances_of_other_pairs_Å": {"Li–Li": 3.13}, "lowest_mixture_of_other_formulas": [{"formula": "Li4HP5O15", "space_group": "P-1", "share_of_atoms": 0.833, "formation_energy_eV_per_atom": -2.347, "structure_is_from": "the Materials Project"}, {"formula": "HPO3", "space_group": "Pbcm", "share_of_atoms": 0.167, "formation_energy_eV_per_atom": -1.88, "structure_is_from": "our own calculations"}], "energy_above_that_mixture_meV_per_atom": 5}, "structure": {"cell": {"a": 6.658, "b": 6.495, "c": 7.367, "alpha": 93.13, "beta": 104.16, "gamma": 90.49}, "sites": [["Li", "1a", 0, 0, 0], ["Li", "1a", 0.1877, 0.259, 0.7112], ["Li", "1a", 0.4858, 0.988, 0.0158], ["Li", "1a", 0.695, 0.249, 0.7036], ["H", "1a", 0.4533, 0.5653, 0.6768], ["H", "1a", 0.7831, 0.683, 0.0428], ["P", "1a", 0.0436, 0.4699, 0.0821], ["P", "1a", 0.1314, 0.7747, 0.6394], ["P", "1a", 0.3437, 0.9957, 0.4017], ["P", "1a", 0.4864, 0.4714, 0.0824], ["P", "1a", 0.6879, 0.7801, 0.6283], ["P", "1a", 0.8224, 0.2521, 0.3149], ["O", "1a", 0.1752, 0.9437, 0.7892], ["O", "1a", 0.1693, 0.848, 0.447], ["O", "1a", 0.2347, 0.5733, 0.6807], ["O", "1a", 0.28, 0.5269, 0.1473], ["O", "1a", 0.2868, 0.022, 0.1968], ["O", "1a", 0.3889, 0.1739, 0.541], ["O", "1a", 0.4535, 0.298, 0.9376], ["O", "1a", 0.5411, 0.8439, 0.4384], ["O", "1a", 0.5723, 0.6744, 0.0448], ["O", "1a", 0.6075, 0.5681, 0.6694], ["O", "1a", 0.6244, 0.399, 0.2769], ["O", "1a", 0.7154, 0.9461, 0.7784], ["O", "1a", 0.7867, 0.0739, 0.1755], ["O", "1a", 0.882, 0.2259, 0.5198], ["O", "1a", 0.8893, 0.7208, 0.5664], ["O", "1a", 0.9422, 0.68, 0.0404], ["O", "1a", 0.987, 0.3083, 0.9274], ["O", "1a", 0.998, 0.4046, 0.2712]], "relaxed_in": "r²SCAN", "before_relaxation": {"source": "a guess, made by putting other elements into another crystal's structure, and relaxing or resizing it with learned potentials", "space_group": "P1", "cell": {"a": 6.6, "b": 6.689, "c": 7.316, "alpha": 92.95, "beta": 102.82, "gamma": 90.28}, "sites": [["Li", "1a", 0, 0, 0], ["Li", "1a", 0.167, 0.2643, 0.7037], ["Li", "1a", 0.49, 0.9919, 0.0097], ["Li", "1a", 0.6714, 0.2398, 0.7027], ["H", "1a", 0.4401, 0.5728, 0.6737], ["H", "1a", 0.7723, 0.6716, 0.0347], ["P", "1a", 0.0377, 0.465, 0.0741], ["P", "1a", 0.1215, 0.7811, 0.6382], ["P", "1a", 0.3351, 0.9969, 0.3951], ["P", "1a", 0.4833, 0.4678, 0.0753], ["P", "1a", 0.6737, 0.7845, 0.6223], ["P", "1a", 0.8144, 0.2528, 0.3107], ["O", "1a", 0.1615, 0.9464, 0.7858], ["O", "1a", 0.1645, 0.8482, 0.4439], ["O", "1a", 0.2232, 0.5842, 0.6822], ["O", "1a", 0.2739, 0.5199, 0.1393], ["O", "1a", 0.2792, 0.0216, 0.1901], ["O", "1a", 0.373, 0.1704, 0.5336], ["O", "1a", 0.4574, 0.3028, 0.9269], ["O", "1a", 0.5355, 0.8521, 0.431], ["O", "1a", 0.5706, 0.6673, 0.0414], ["O", "1a", 0.5939, 0.5761, 0.6585], ["O", "1a", 0.6143, 0.3947, 0.2702], ["O", "1a", 0.692, 0.943, 0.7751], ["O", "1a", 0.7822, 0.0789, 0.1719], ["O", "1a", 0.8695, 0.228, 0.5165], ["O", "1a", 0.8796, 0.7324, 0.5618], ["O", "1a", 0.9364, 0.6689, 0.0314], ["O", "1a", 0.9854, 0.3055, 0.9221], ["O", "1a", 0.99, 0.4021, 0.2657]]}}, "notes_on_the_results": {"notes": ["Through its 6 O, each Li shares edges with 4 Li, and corners with 6 P. Through its 4 O, each P shares corners with 4 Li and 2 P (P–O–P 129 to 137°).", "No moments survive from a start with parallel spins.", "The band gap is indirect, from a point near k = (−0.51, 0.02, 0.41) to Γ. The least direct gap lies at Γ. Here k is in the reciprocal axes of the conventional cell."]}, "run_times": {"relaxation_and_ground_state": ["The learned potential PET-MAD, first guess at the structure, which DFT may not use (30 atoms): 16 s on 4 vCPUs (AMD EPYC).", "r²SCAN single point, 2 runs (30 atoms): 16 s (36 k-points, spin-polarised) and 34 s (144 k-points) on 16 vCPUs (Intel Xeon).", "r²SCAN relaxation (30 atoms, 36 k-points, 7 steps): 22 s on 16 vCPUs (Intel Xeon).", "r²SCAN single point with band energies, 3 runs (30 atoms, 36 k-points): from 13 s (bands at 15 k-points) to 25 s (bands at 100 k-points) on 16 vCPUs (Intel Xeon), summing to 56 s.", "Together these used 35 vCPU-minutes."]}}